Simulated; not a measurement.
{"title": "GeI₂ leaving (*Ge)GeI₃, on Ge(111), with one H on each top Ge atom (after 2 HI)", "sort": "elimination of a divalent product", "process": "chemical etching, by neutral molecules or atoms in a vacuum, with no ions, light or solvent", "equation": "(*Ge)GeI₃ → *GeI + GeI₂(g)", "notation": "A star marks an atom that is bound to the rest of the solid, a dot a dangling bond, and (g) one molecule or atom in the gas.", "surface": "Ge(111), with one H on each top Ge atom. On the reacting Ge atom, I took the place of H. The surface had already been through (*Ge)₃GeI + HI(g) → (*Ge)₂GeI₂ + *GeH. Then came (*Ge)₂GeI₂ + HI(g) → (*Ge)GeI₃ + *GeH. Each earlier step gave the lowest such product that a search found, whatever its barrier.", "series": [{"series": "A surface atom hands back one end group and leaves with two (the atom's end groups: I₃; the atom's bonds to the solid: 1; the earlier steps: 2 × HI; the group that moves: I)", "what_changes": "the surface and its site", "here": "Ge(111), with one H on each top Ge atom; site 1; (*Ge)GeI₃"}, {"series": "A surface atom hands back one end group and leaves with two (the surface: Ge(111), with one H on each top Ge atom; the site: 1; the atom's end groups: X₃; the atom's bonds to the solid: 1; the earlier steps: 2 × HX; the group that moves: X)", "what_changes": "the halogen X", "here": "I"}], "method": {"slab": "The slab was cut from the bulk crystal, with 3 bilayers and an H-capped back. The lowest bilayer and its H are held. For this record DFT relaxed all but the 27 held atoms of the slab's 76 (Ge₅₄H₁₉I₃), in a periodic cell of 12.00 by 12.00 Å at 120° (1.25 nm²) that is 27.5 Å high.", "dft": "Plane-wave PAW DFT, with a cutoff of 510 eV (around which the plane waves fade out), a 2×2 mesh of k-points shifted from Γ by 0.5 and 0.5 of a step, Gaussian smearing of 0.01 eV and a dipole correction. Each gas is one molecule in a box, at the same cutoff. Structures were converged on r²SCAN+rVV10's own forces, to 0.03 eV/Å unless a doubt says otherwise, by our optimiser, in which a learned potential only chooses the next point. Each energy is then a single point with a search for lower electronic states, magnetic ones included. The values in HSE06-D3(BJ), rev-vdW-DF2 and RPBE are such single points on r²SCAN+rVV10's structures, and not those methods' own minima or saddles. RPBE has no dispersion term, so can put a state that dispersion binds, as it does a large adsorbed molecule, far too high.", "search": "Paths were searched with the potential PET-MAD (PET-MAD-S 1.6, learned from r²SCAN without spin), with D3(BJ) added. From 3 choices of reacting atoms it relaxed 108 poses with the bonds half made, tried to climb from 18 of them to saddles, and drove the bonds from 10 other starts, and found 17 paths, repeats included. 5 of the lowest paths were then tried in DFT. The record gives the lowest, preferring those without side reactions. Each saddle has a negative curvature in DFT, and was followed down on both sides. A lower path, or another reaction altogether, may exist. Beside those counts, a second search from 33 new starts, with another learned potential, offered DFT one further path. The lowest product was also sought by a second search, from new starts.", "clusters": "A value “on a cluster” is the slab's in HSE06-D3(BJ), plus the named method's less HSE06-D3(BJ)'s on H13Ge7I3, which is cut from each structure around the reacting atoms, with H on its 10 cut bonds. A gas is its own cluster. Those runs are the DFT code's, all-electron and scalar-relativistic, with the functionals in x2c-TZVPPall with added diffuse functions, and with no counterpoise correction. Whatever the cluster leaves out, such as most of a molecule's binding by dispersion, stays the hybrid's. As a test of the cut, the change from r²SCAN+rVV10 to HSE06-D3(BJ) in the barrier differs by 0.00 eV between cluster and slab, or 1% of that value.", "zero_point_terms": "They are harmonic, from the vibrations of 10 atoms at and around the reacting bonds, with all the others held.", "warnings": "The optimiser's points go through the program's interface for dynamics, which can warn of a trajectory's energy whenever the search jumps to an unrelated structure. A real change of electronic state at a given structure shows against its single point, and is then listed as a doubt."}, "known_errors": ["Against seven measured activation energies of eliminations from silanes, halodisilanes and germanes in the gas, r²SCAN+rVV10 with zero-point terms was off by 0.18 eV on average (8%), and missed our mark on the changes between like reactions (0.28 eV off, or about 100% of their mean size). On those molecules ωB97M-V (7%) and CCSD(T) (5%) met our marks. Taking SiF₂, SiCl₂, GeCl₂ or GeBr₂ out of a whole dimer on a perfect (100) terrace needed about twice the energy that their measured desorption temperatures imply (2.1 eV or 93% more, for an assumed prefactor of 10¹⁴ per second), which missed our mark, so a real face probably loses them by another route.", "In a random 44 steps with a whole barrier, a harder search from another seed moved that by a mean 0.04 eV (3%), and lowered no highest saddle by over 0.05 eV, but in two it found only a barrier 0.3 or 0.5 eV (5 or 48%) higher. Of eight with a partial or stray path, it lowered one by 1.05 eV (75% of those barriers' mean). Of 11 with no barrier, it gave a saddle in one. ", "Energies are electronic ones, extrapolated to no smearing, with no zero-point, thermal or entropy terms and no spin–orbit coupling. They hold for this slab and coverage, and the slab's size wasn't varied for this case.", "A surface that earlier steps prepared may not be in its lowest form. ", "The earlier steps leave the group in a pit, where its neighbours' new atoms can press on it, and its leaving relieves that strain. "], "doubts": ["Some of these results are doubtful; see the notes after them."], "reacting_bonds": {"mechanism_searched": "The reacting Ge atom hands I to the Ge atom below it, and leaves.", "site_and_mechanism": "directly", "bonds_to_form": ["Ge39–I73"], "bonds_to_break": ["Ge46–I73", "Ge46–Ge39"]}, "outcome": "Two saddles were found on the path. The step's largest rise is from the surface before the step to the products apart.", "values": [{"quantity": "barrier", "definition": "The energy of saddle 1 less that of the surface before the step. It's the path's largest rise from a minimum to a later saddle.", "eV": {"r²SCAN+rVV10": 0.65, "HSE06-D3(BJ)": 0.66, "rev-vdW-DF2": 0.41, "RPBE": 0.23, "ωB97M-V on a cluster": 0.64}, "agreement": "The slab's 3 methods with dispersion span 0.25 eV, or 38% of r²SCAN+rVV10's value.", "zero_point_term_to_add_eV": {"r²SCAN+rVV10": -0.02}}, {"quantity": "reverse barrier", "definition": "The energy of saddle 1 less that of intermediate 1. It's the largest such rise on the way back from the path's end.", "eV": {"r²SCAN+rVV10": 0.48, "HSE06-D3(BJ)": 0.46, "rev-vdW-DF2": 0.41, "RPBE": 0.51, "ωB97M-V on a cluster": 0.53}, "agreement": "The slab's 3 methods with dispersion span 0.07 eV, or 15% of r²SCAN+rVV10's value.", "zero_point_term_to_add_eV": {"r²SCAN+rVV10": -0.01}}, {"quantity": "largest rise", "definition": "Each method's own largest rise from one state to a later one, between the reactants and the products, among the states that it calculated. In r²SCAN+rVV10 it's from the surface before the step to the products apart.", "eV": {"r²SCAN+rVV10": 0.84, "HSE06-D3(BJ)": 1.09, "rev-vdW-DF2": 0.63, "RPBE": 0.23, "ωB97M-V on a cluster": 0.84}, "agreement": "The slab's 3 methods with dispersion span 0.46 eV, or 55% of r²SCAN+rVV10's value.", "zero_point_term_to_add_eV": {"r²SCAN+rVV10": -0.02}}, {"quantity": "reaction energy", "definition": "The energy of the products apart less that of the surface before the step. It's negative where the step releases energy. The surface after was relaxed from this path's end, and may not be in its lowest form.", "eV": {"r²SCAN+rVV10": 0.84, "HSE06-D3(BJ)": 1.09, "rev-vdW-DF2": 0.63, "RPBE": -0.23, "ωB97M-V on a cluster": 0.84}, "agreement": "The slab's 3 methods with dispersion agree on the sign, and span 0.46 eV, or 55% of r²SCAN+rVV10's value. RPBE, without dispersion, has the opposite sign to r²SCAN+rVV10.", "zero_point_term_to_add_eV": {"r²SCAN+rVV10": -0.02}}, {"quantity": "reaction energy before anything leaves", "definition": "The energy of the path's end less that of the surface before the step.", "eV": {"r²SCAN+rVV10": 0.26, "HSE06-D3(BJ)": 0.23, "rev-vdW-DF2": 0.1, "RPBE": -0.07, "ωB97M-V on a cluster": 0.14}, "agreement": "The slab's 3 methods with dispersion agree on the sign, and span 0.16 eV, or 62% of r²SCAN+rVV10's value. RPBE, without dispersion, has the opposite sign to r²SCAN+rVV10.", "zero_point_term_to_add_eV": {"r²SCAN+rVV10": -0.01}}, {"quantity": "desorption energy of what leaves", "definition": "The energy of the products apart less that of the path's end. It includes the surface's relaxation afterwards, and no barrier to it was searched for.", "eV": {"r²SCAN+rVV10": 0.58, "HSE06-D3(BJ)": 0.87, "rev-vdW-DF2": 0.52, "RPBE": -0.16, "ωB97M-V on a cluster": 0.7}, "agreement": "The slab's 3 methods with dispersion agree on the sign, and span 0.35 eV, or 60% of r²SCAN+rVV10's value. RPBE, without dispersion, has the opposite sign to r²SCAN+rVV10.", "zero_point_term_to_add_eV": {"r²SCAN+rVV10": -0.01}}], "rate_constants": {"about": "log₁₀ of rates in s⁻¹ over one saddle at one site, by harmonic transition-state theory. Each takes its method's energies, and r²SCAN+rVV10's quantum vibrations of the atoms that the zero-point terms cover, with those under 50 cm⁻¹ raised to that. The spread is that of the methods with dispersion. It isn't the whole error, since tunnelling, other paths, anharmonic motion and the other atoms' entropy are left out. None is given where a barrier is too low for the theory, or from a molecule that the method binds by under 3kT. They haven't been checked against measurements, and aren't rates of growth or etching.", "tables": [{"of": "From the surface before the step over saddle 1. The products lie above this saddle, so the whole step can be far slower.", "rates": [{"celsius": 25, "log10_per_second": {"r²SCAN+rVV10": 2.1, "HSE06-D3(BJ)": 1.8, "rev-vdW-DF2": 6.0, "RPBE": 9.2, "ωB97M-V on a cluster": 2.2}, "spread_in_decades": 4.2}, {"celsius": 250, "log10_per_second": {"r²SCAN+rVV10": 6.7, "HSE06-D3(BJ)": 6.6, "rev-vdW-DF2": 9.0, "RPBE": 10.8, "ωB97M-V on a cluster": 6.8}, "spread_in_decades": 2.4}, {"celsius": 600, "log10_per_second": {"r²SCAN+rVV10": 9.2, "HSE06-D3(BJ)": 9.1, "rev-vdW-DF2": 10.6, "RPBE": 11.6, "ωB97M-V on a cluster": 9.2}, "spread_in_decades": 1.5}]}, {"of": "Backwards from intermediate 1 over saddle 1.", "rates": [{"celsius": 25, "log10_per_second": {"r²SCAN+rVV10": 4.5, "HSE06-D3(BJ)": 4.9, "rev-vdW-DF2": 5.8, "RPBE": null, "ωB97M-V on a cluster": 3.6}, "spread_in_decades": 2.2}, {"celsius": 250, "log10_per_second": {"r²SCAN+rVV10": 8.0, "HSE06-D3(BJ)": 8.2, "rev-vdW-DF2": 8.7, "RPBE": null, "ωB97M-V on a cluster": 7.5}, "spread_in_decades": 1.2}, {"celsius": 600, "log10_per_second": {"r²SCAN+rVV10": 9.8, "HSE06-D3(BJ)": 10.0, "rev-vdW-DF2": 10.3, "RPBE": null, "ωB97M-V on a cluster": 9.6}, "spread_in_decades": 0.7}]}]}, "notes": ["Where two minima follow each other on the path, the saddle between them wasn't located. They can differ in conformation or in bonding.", "A separate search over sites and conformers found no product of this equation alone that lies more than 0.05 eV below this path's.", "The first search's path had its top at +0.65 eV from the surface before the step in r²SCAN+rVV10, and a saddle at which none of the step's bonds was clearly changing. So the search was repeated from another seed. That gave a path whose saddles and end reach +0.65 eV, and whose reaction energy, with any further reactions, is +0.84 eV. It was less sound or not clearly better, so this record gives the first. The first's reaction energy is +0.84 eV."], "states": {"about": "All of these are r²SCAN+rVV10's, unless a key names another method. An atom's number is its place in the cell, and a bonded neighbour is any atom within about 1.3 times the sum of the covalent radii, which at a saddle can be a mere contact. Energies count from the surface before the step, with any arriving gas far away. An imaginary wavenumber is from DFT's curvature along a direction that the optimiser's model gave, so its size is a lower limit. Stiff vibrations are the harmonic ones above 1300 cm⁻¹, of the atoms around the reacting bonds alone. Bader's charges are left out where their basins were doubtful, and on a slab with covalent bonds between like atoms, where their signs can mislead. Löwdin's are on another scale, and are too positive by the electrons that their orbitals miss, as their mean shows. A slab's gap and edges are those of the whole thin slab at its k-points, surface states and underside included, so they aren't the material's own. Those points omit Γ, so they can overstate even the slab's gap, and serve only to compare states. Where a molecule has no bound empty level, its LUMO is a state of its box. The dipole is the whole cell's, and is positive where its positive end is on top.", "in_order": [{"state": "the surface before the step", "is": "a minimum", "energy_eV": 0.0, "lengths_Å": {"Ge39–I73": 4.62, "Ge46–I73": 2.56, "Ge46–Ge39": 2.65}, "stiff_vibrations_per_cm": [2080, 2084], "bonded_neighbours_Å": {"Ge39": "Ge48 2.45, Ge54 2.45, Ge30 2.60, Ge46 2.65", "Ge46": "I73 2.56, I75 2.56, I72 2.60, Ge39 2.65", "I73": "Ge46 2.56"}, "loewdin_charges_e": {"Ge39": 0.05, "Ge46": 0.25, "I73": -0.09, "mean of all atoms": 0.03}, "gap_eV": {"r²SCAN+rVV10": 0.75, "HSE06-D3(BJ)": 1.11}, "band_edges_from_the_vacuum_eV": {"r²SCAN+rVV10": {"highest_filled": -5.37, "lowest_empty": -4.63}, "HSE06-D3(BJ)": {"highest_filled": -5.55, "lowest_empty": -4.44}}, "dipole_e_Å": -0.44}, {"state": "the path's start", "is": "a minimum", "energy_eV": 0.0, "lengths_Å": {"Ge39–I73": 4.61, "Ge46–I73": 2.56, "Ge46–Ge39": 2.66}}, {"state": "saddle 1", "is": "a saddle", "energy_eV": 0.65, "lengths_Å": {"Ge39–I73": 4.0, "Ge46–I73": 2.7, "Ge46–Ge39": 3.93}, "angles_deg": {"Ge46–I73–Ge39": 69, "Ge46–Ge39–I73": 40}, "imaginary_wavenumber_per_cm": 36, "stiff_vibrations_per_cm": [1993, 2106], "bonded_neighbours_Å": {"Ge39": "Ge48 2.41, Ge54 2.41, Ge30 2.44", "Ge46": "I72 2.63, I75 2.64, I73 2.70", "I73": "Ge46 2.70"}, "loewdin_charges_e": {"Ge39": 0.19, "Ge46": 0.07, "I73": -0.21, "mean of all atoms": 0.03}, "gap_eV": {"r²SCAN+rVV10": 0.28, "HSE06-D3(BJ)": 0.58}, "dipole_e_Å": -1.16}, {"state": "intermediate 1", "is": "a minimum", "energy_eV": 0.16, "lengths_Å": {"Ge39–I73": 2.76, "Ge46–I73": 2.93, "Ge46–Ge39": 4.59}, "stiff_vibrations_per_cm": [2030, 2084], "bonded_neighbours_Å": {"Ge39": "Ge48 2.43, Ge54 2.43, Ge30 2.56, I73 2.76", "Ge46": "I75 2.61, I72 2.63, I73 2.93", "I73": "Ge39 2.76, Ge46 2.93"}, "loewdin_charges_e": {"Ge39": 0.12, "Ge46": 0.18, "I73": 0.04, "mean of all atoms": 0.03}, "gap_eV": {"r²SCAN+rVV10": 1.11, "HSE06-D3(BJ)": 1.5}, "dipole_e_Å": -0.73}, {"state": "intermediate 2", "is": "a minimum", "energy_eV": 0.19, "lengths_Å": {"Ge39–I73": 2.74, "Ge46–I73": 2.92, "Ge46–Ge39": 4.95}}, {"state": "saddle 2", "is": "a saddle", "energy_eV": 0.45, "lengths_Å": {"Ge39–I73": 2.66, "Ge46–I73": 4.23, "Ge46–Ge39": 6.4}, "angles_deg": {"Ge46–I73–Ge39": 135, "Ge46–Ge39–I73": 28}, "imaginary_wavenumber_per_cm": 13, "stiff_vibrations_per_cm": [2063, 2072], "bonded_neighbours_Å": {"Ge39": "Ge48 2.42, Ge54 2.43, Ge30 2.57, I73 2.66", "Ge46": "I72 2.56, I75 2.58", "I73": "Ge39 2.66"}, "loewdin_charges_e": {"Ge39": 0.12, "Ge46": 0.26, "I73": -0.12, "mean of all atoms": 0.03}, "gap_eV": {"r²SCAN+rVV10": 1.2, "HSE06-D3(BJ)": 1.65}, "dipole_e_Å": -0.39}, {"state": "the path's end", "is": "a minimum", "energy_eV": 0.26, "lengths_Å": {"Ge39–I73": 2.65, "Ge46–I73": 4.93, "Ge46–Ge39": 6.6}, "stiff_vibrations_per_cm": [2070, 2086], "bonded_neighbours_Å": {"Ge39": "Ge48 2.42, Ge54 2.42, Ge30 2.58, I73 2.65", "Ge46": "H66 1.95, I75 2.59, I72 2.59", "I73": "Ge39 2.65"}, "loewdin_charges_e": {"Ge39": 0.12, "Ge46": 0.23, "I73": -0.11, "mean of all atoms": 0.03}, "gap_eV": {"r²SCAN+rVV10": 1.3, "HSE06-D3(BJ)": 1.71}, "dipole_e_Å": -0.54, "other_bonds_since_the_reactants": "Ge46–H66 formed"}, {"state": "the surface after the step", "is": "a minimum", "lengths_Å": {"Ge39–I73": 2.67}, "stiff_vibrations_per_cm": [2063, 2067], "bonded_neighbours_Å": {"Ge39": "Ge48 2.42, Ge54 2.43, Ge30 2.58, I73 2.67", "I73": "Ge39 2.67"}, "loewdin_charges_e": {"Ge39": 0.13, "I73": -0.15, "mean of all atoms": 0.03}, "gap_eV": {"r²SCAN+rVV10": 1.25, "HSE06-D3(BJ)": 1.65}, "band_edges_from_the_vacuum_eV": {"r²SCAN+rVV10": {"highest_filled": -4.97, "lowest_empty": -3.72}, "HSE06-D3(BJ)": {"highest_filled": -5.14, "lowest_empty": -3.49}}, "dipole_e_Å": -0.16}, {"state": "the leaving gas", "is": "a molecule of GeI₂", "bonded_neighbours_Å": {"Ge46": "I75 2.56, I72 2.56"}, "loewdin_charges_e": {"Ge46": 0.28, "mean of all atoms": 0.04}, "homo_lumo_gap_eV": {"r²SCAN+rVV10": 2.64, "HSE06-D3(BJ)": 3.25}}]}, "structures": {"about": "Positions in Å of the reacting groups and the atoms that hold them, with the vacuum along +z. The minima and saddles are r²SCAN+rVV10's. The slab is periodic in its plane, so two bonded atoms may be printed a cell apart.", "the path's start": "Ge30 4.00 4.69 11.80; Ge39 4.01 4.41 14.39; Ge46 3.97 5.43 16.84; Ge48 6.16 3.34 14.86; Ge54 1.86 3.33 14.88; H66 8.34 6.91 16.28; I72 4.11 3.23 18.21; I73 1.92 6.52 17.92; I75 5.82 6.90 17.84", "saddle 1": "Ge30 4.00 4.65 11.64; Ge39 4.01 4.32 14.06; Ge46 5.56 6.02 17.24; Ge48 6.07 3.42 14.91; Ge54 1.94 3.41 14.91; H66 8.22 6.93 16.40; I72 5.97 4.20 19.10; I73 2.87 6.28 17.36; I75 6.23 8.24 18.51", "saddle 2": "Ge30 4.01 4.71 11.78; Ge39 4.03 4.38 14.33; Ge46 7.11 8.30 18.34; Ge48 6.10 3.25 14.88; Ge54 1.92 3.32 14.90; H66 7.93 6.90 16.35; I72 7.54 6.12 19.62; I73 4.15 5.88 16.52; I75 4.73 8.94 19.09", "the path's end": "Ge30 4.01 4.71 11.78; Ge39 4.02 4.38 14.34; Ge46 8.63 7.17 18.15; Ge48 6.08 3.24 14.90; Ge54 1.92 3.32 14.90; H66 7.99 6.97 16.33; I72 8.07 4.69 18.67; I73 4.16 5.87 16.52; I75 6.46 8.37 18.89"}, "notes_on_the_results": {"doubts": ["At saddle 1 none of the step's own bonds is clearly forming or breaking: each is either well beyond a bond's length or little changed by the unstable mode, in which I73 moves most. So it's either a very loose saddle or that of another motion on the way, such as a group's turning. Values that rest on it are this path's, and a better path may lie lower."]}, "run_times": ["r²SCAN+rVV10 relaxation, with the learned potential PET-MAD choosing the steps, 13 runs (72 to 76 atoms): 49 to 220 s each on 16 vCPUs (AMD EPYC, AMD EPYC 9755, Intel Xeon).", "r²SCAN+rVV10 single point, with a search for lower electronic states, 25 runs (72 to 76 atoms): 88 to 321 s each on 16 vCPUs (AMD EPYC, AMD EPYC 9755, Intel Xeon, Intel Xeon 6975P-C).", "search for the lowest product with the learned potential PET-MAD and D3(BJ), 3 runs (74 to 76 atoms): 122 to 202 s each on 16 vCPUs (AMD EPYC, Intel Xeon).", "r²SCAN+rVV10 relaxation of a molecule in the DFT code, with the learned potential PET-MAD choosing the steps, 3 runs (2 to 3 atoms): 13 to 23 s each on 8 vCPUs (AMD EPYC, AMD EPYC 9755).", "r²SCAN+rVV10 single point of a molecule in the DFT code, with a search for lower electronic states, 3 runs (2 to 3 atoms): 13 to 26 s each on 8 vCPUs (AMD EPYC, AMD EPYC 9755).", "relaxations with the learned potential PET-MAD and D3(BJ) (76 atoms): 192 s on 8 vCPUs (AMD EPYC).", "search for the step's paths with the learned potential PET-MAD and D3(BJ), 2 runs (76 atoms): 2,095 to 4,160 s each on 16 vCPUs (Intel Xeon).", "starts for a second search with the learned potential PET-MAD and D3(BJ), 2 runs (76 atoms): 253 to 323 s each on 8 vCPUs (AMD EPYC).", "searches for saddles and their ends with a learned potential, and not DFT, 2 runs (76 atoms): 23 to 37 s each on one shared H100.", "single points on a second search's paths with the learned potential PET-MAD and D3(BJ), 2 runs (76 atoms): 45 s each on 4 vCPUs (AMD EPYC).", "r²SCAN+rVV10 search for saddles and their ends in the DFT code, with the learned potential PET-MAD choosing the steps, 2 runs (76 atoms): 4,993 to 7,536 s each on 16 vCPUs (AMD EPYC).", "first guesses at the step's saddles with the learned potential PET-MAD and D3(BJ) (76 atoms): 220 s on 16 vCPUs (Intel Xeon).", "relaxations with a learned potential, and not DFT (73 atoms): 10 s on one shared H100.", "checks of the proposed structures with the learned potential PET-MAD and D3(BJ) (76 atoms): 25 s on 8 vCPUs (Intel Xeon).", "rev-vdW-DF2 single point of a molecule in the DFT code, with a search for lower electronic states, 2 runs (3 atoms): 13 to 20 s each on 8 vCPUs (AMD EPYC, AMD EPYC 9755).", "RPBE single point of a molecule in the DFT code, with a search for lower electronic states, 2 runs (3 atoms): 8 to 11 s each on 8 vCPUs (AMD EPYC, Intel Xeon 6975P-C).", "HSE06-D3(BJ) single point of a molecule in the DFT code, with a search for lower electronic states, 2 runs (3 atoms): 16 to 28 s each on 8 vCPUs (AMD EPYC, AMD EPYC 9755).", "rev-vdW-DF2 single point, with a search for lower electronic states, 3 runs (76 atoms): 210 to 357 s each on 16 vCPUs (Intel Xeon, Intel Xeon 6975P-C).", "RPBE single point, with a search for lower electronic states, 3 runs (76 atoms): 137 to 209 s each on 16 vCPUs (AMD EPYC 9755, Intel Xeon).", "HSE06-D3(BJ) single point, with a search for lower electronic states, 3 runs (76 atoms): 23 to 25 s each on one H100.", "rev-vdW-DF2 single points on 4 structures in the DFT code, with a search for lower electronic states, 2 runs (76 atoms): 601 to 1,205 s each on 16 vCPUs (AMD EPYC 9755, Intel Xeon).", "RPBE single points on 4 structures in the DFT code, with a search for lower electronic states, 2 runs (76 atoms): 533 to 746 s each on 16 vCPUs (AMD EPYC 9755, Intel Xeon).", "HSE06-D3(BJ) single points on 4 structures in the DFT code, with a search for lower electronic states, 2 runs (76 atoms): 87 to 93 s each on one H100.", "r²SCAN+rVV10 force constants by finite differences in the DFT code, 11 runs (73 to 76 atoms): 666 to 2,075 s each on 16 vCPUs (AMD EPYC, AMD EPYC 9755, Intel Xeon, Intel Xeon 6975P-C).", "r²SCAN+rVV10 force constants by finite differences in the DFT code, 2 runs (3 atoms): 44 to 57 s each on 8 vCPUs (AMD EPYC, AMD EPYC 9755).", "single points of a molecule or a capped cluster in HSE06-D3(BJ), ωB97M-V, r²SCAN+rVV10, in a triple-zeta basis, in the DFT code, 5 runs (23 atoms): 30 to 44 s each on 16 vCPUs (AMD EPYC 9755, Intel Xeon 6975P-C).", "single points of a molecule or a capped cluster in HSE06-D3(BJ), ωB97M-V, r²SCAN+rVV10, in a triple-zeta basis, in the DFT code, 2 runs (3 to 20 atoms): 6 to 84 s each on 8 vCPUs (AMD EPYC 9755, Intel Xeon)."]}